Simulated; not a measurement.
{"formula": "HfTiAsP", "space_group": "P-3m1", "property": "plasma frequency and Fermi velocity", "method": {"name": "r²SCAN", "program": "The DFT code and BoltzTraP2 26.3.1", "known_error": "In our tests on 28 metals, its plasma frequencies missed the measured ones by 13% in the median and were mostly too high, most of all in the magnets Fe and FeSn, at 1.7 and 2.6 times the measured."}, "notes": ["BoltzTraP2 interpolated the bands from 1171 irreducible k-points. The sums over the Fermi surface are at 300 K, without spin–orbit coupling. The plasma frequency is Drude's, unscreened. All electrons are taken to have one mean free path λ, which isn't calculated. Correlations that make electrons heavier are left out."], "values": {"plasma_frequency_eV": 2.75, "rms_fermi_velocity_1e5_m_per_s": 4.13, "resistivity_times_mean_free_path_1e-16_ohm_m2": 28.8, "lowest_plasma_frequency_eV": 2.09, "highest_plasma_frequency_eV": 3.03, "resistivity_times_mean_free_path_along_best_axis_1e-16_ohm_m2": 24.3, "resistivity_times_mean_free_path_along_worst_axis_1e-16_ohm_m2": 45.3}, "structure": {"cell": {"a": 3.641, "c": 12.203}, "sites": [["Hf", "2d", "1/3", "2/3", 0.1185], ["Ti", "2d", "1/3", "2/3", 0.3949], ["As", "2d", "1/3", "2/3", 0.7383], ["P", "1a", 0, 0, 0], ["P", "1b", 0, 0, 0.5]], "relaxed_in": "r²SCAN", "starting_structure": "a calculated one from the Open Quantum Materials Database"}, "ground_state": {"method": "r²SCAN", "program": "dft", "energy_above_hull_meV_per_atom": 9, "magnetic_order": "none"}, "notes_on_the_results": {"notes": ["The plasma frequency is 3.03 eV in the ab plane and 2.09 along c, with a root mean square of 2.75. On their own k-mesh, these sums have 0.30 states per eV and atom at the Fermi level.", "The resistivity times λ is 24.3 × 10⁻¹⁶ Ω m² in the ab plane and 45.3 along c, with a harmonic mean of 28.8."]}, "run_times": {"this_property": ["r²SCAN single point with band energies (8 atoms, 450 k-points, bands at 77 k-points): 27 s on 4 vCPUs (Intel Xeon).", "r²SCAN single point with band energies, 6 runs (8 atoms, 450 k-points): from 7 s (bands at 182 k-points) to 37 s (bands at 1,171 k-points) on 16 vCPUs, summing to 89 s.", "BoltzTraP2, band interpolation and Boltzmann transport, 4 runs (8 atoms, 7 bands): from 3 s (77 irreducible k-points) to 10 s (1,171 irreducible k-points) on 4 vCPUs (AMD EPYC), summing to 22 s.", "Together these used 27 vCPU-minutes."]}}